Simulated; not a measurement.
{"subject": "A step of wet etching: the Ga–As bond of Ga(OH)₂(H₂O)–AsH₂, attacked in water by OH⁻, with 4 further water molecules", "context": "The cluster is a free molecule that stands for one site of GaAs, with no lattice to hold it. A metal starts with at most four neighbours here, fewer than it has in many solids, and so may react far more easily than its film. Its levels include its uptake of water, which is taken to be fast, so they aren't like for like with a nonmetal's. It can take up only the case's own few waters, which it shares with any second metal, so it may still have too few. The etchant is met in TMAH, KOH and ammonia baths. Clusters and etchants are crossed systematically, so this needn't be a workable etch, and one step's rate isn't a film's etch rate.", "cluster_smiles": "[OH][Ga:1]([OH])(<-[OH2])[AsH2:2]", "etchant_smiles": "[OH-:3]", "numbered_atoms": "1 is the centre, 2 leaves it, and 3 or an atom like it attacks. Protons on N, O, S and halogens are free to move, so the names are of the starting forms.", "total_charge": -1, "method": {"search": "A learned potential (OrbMol-v2), with a correction for the solvent that we fitted to DFT, searched at random for the complexes, intermediates and saddles, with protons passing directly or by way of the other molecules. It kept only paths on which the named etchant breaks the named bond, though a water may bind the centre too, and which leave the cluster's other bonds whole. So an attack by another of the molecules, on another bond or on a capping group may be faster. Most of that search ran on a quicker network that we taught to copy the potential, which then refined the lowest. A second search tried more of the waters on each metal, and other ways of sharing them and their protons, at the minima and saddles of the likelier paths, and a third did so again at those that then seemed to decide the barrier. DFT converged those that seemed clearly lower, and ωB97M-V chose among them. B3LYP-D4 binds each of a metal's ligands about 10 kJ/mol more weakly than ωB97M-V. That, and its liking for H₃O⁺, were then allowed for in choosing those forms, the paths and the side wells. All structures are closed shells, so no path by way of radicals, or of the solid's own electrons and holes, was searched.", "structures_and_vibrations": "B3LYP-D4 in PySCF, in a C-PCM continuum of water with SMD's radii (but at least 2 Å for metals), then converged the lowest candidates, followed each saddle downhill to both its ends by relaxations in short steps, and gave the vibrations, by differences of its forces. Its basis is def2-SVP on H to F, and def2-TZVP on heavier atoms without the main groups' f functions, with diffuse functions on N, chalcogens and halogens. Every structure, vibration and energy here is from DFT or beyond. ", "energies": "Final energies are single points by PySCF, in the def2-TZVPD basis with density fitting, in SMD's continuum of water at 25 °C, with SMD18's radii for Br and I and at least 2 Å for each metal. Elements past Kr have def2's scalar-relativistic core potentials, and there is no other relativity, no spin–orbit coupling and no counterpoise correction. The second continuum is C-PCM, with 1.2 times the van der Waals radii (1.32 Å for H, and at least 2.4 Å for metals) and no surface tensions. The values in a vacuum are on the same structures. There most ions with two or more negative charges don't bind their last electrons, which only the basis holds in. CCSD(T) is a composite estimate of its basis limit in a vacuum, with ωB97M-V's solvation energy added: Hartree–Fock in quadruple zeta, MP2's correlation extrapolated from triple and quadruple zeta (both by PySCF), and Psi4's DLPNO-CCSD(T) less its local MP2 in triple zeta, with its normal cut-offs, but for a tight one on pairs and looser ones on triples. The bases are jun-cc-pV(n+d)Z for H, B to F and Al to Cl, cc-pwCVnZ for the d block, and aug-cc-pwCVnZ less its highest diffuse shell for the heavier p block, with core potentials from Cu on. The d block's outer cores and the heavier p block's d shells are correlated, and other cores are frozen. On 14 small reactions of ours, the local approximation was 0.014 eV (0.6% of their mean size) from canonical CCSD(T) on average, and at most 0.04 eV (3%), and bound every complex a little too weakly.", "charges_and_bond_orders": "Charges, Wiberg's bond orders (both in intrinsic atomic orbitals) and frontier levels are ωB97M-V's in SMD. Atoms are numbered by their lines in that point's own structure, and angles are in degrees.", "free_energies": "A free energy adds to each method's energy the zero-point and thermal terms of a rigid rotor and harmonic oscillator, with Grimme's free-rotor entropy for soft modes, at 1 mol/L. Each state is the lowest arrangement that was found for it, with no symmetry number or entropy of conformers, so values are for one bond. Changes of conformer and of hydrogen bonds, the moves of protons away from an intermediate's centre or within the reactants' and products' complexes, and a metal's uptake of water are all taken to be fast.", "barriers_and_rates": "The barrier is the largest rise in free energy along the path, from the separate reactants, their complex, or any intermediate that is reached before that rise's top. B3LYP-D4, with estimated thermal terms, judges which minima off the path are so reached. But where such a minimum seemed deep enough to raise the barrier, and its way in lay within about 30 kJ/mol of that top, ωB97M-V at 25 °C settles it for all methods. Every method's barrier is along the path that is lowest by ωB97M-V, which needn't be its own lowest. Rates are Eyring's, with no tunnelling or recrossing. The continuum is that of pure water at 25 °C at every temperature, which is a rough stand-in for a hot or concentrated bath, and its own entropy is counted in the energy. Bringing molecules together costs a gas's entropy here, so a barrier from the separate reactants probably grows too fast with temperature, by roughly 15 kJ/mol in 100 K, and these rates give no reliable activation energy."}, "known_errors": "These calculations missed their check against measurements, in every method. On 31 measured rates of molecules in water, ωB97M-V's barriers are 13 kJ/mol (17%) off on average, which is over a hundredfold in rate. It orders 49 of 53 clearly different pairs of molecules' rates rightly, but its differences are about as far off as the measured ones are large. Against 19 etch rates of Si, Ge and their compounds, each taken as one site's barrier, it's 27 kJ/mol (30%) off, and orders only 16 of 21 clear pairs rightly, so it doesn't predict selectivities. Its 22 activation energies are 30 kJ/mol (51%) too low on average. No molecule tested an oxidation, fluoride's attack on Si, or any bond of Si or Ge but Si–O, and nothing tested HfO₂, ZrO₂, a low-k film or any III–V compound but AlN. For metals, ωB97M-V's barriers are 15 kJ/mol (29%) too low on average for eight exchanges on dissolved Al and Ga. Against nine etch rates of metals' oxides they are 44 (54%) too low, and order only 8 of 14 clear pairs rightly. Water's own path also runs in such a bath, so a barrier above water's doesn't mean that this etchant slows the step. In our own tests, three new searches in place of the one, with an earlier and less thorough way of following them up, moved 102 barriers by 4 kJ/mol (6%) on average, 13 of them by over 10, and by at most 26. Converging and vibrating the structures again in a triple-zeta basis on every atom moved 21 smaller cases' barriers by 1.2 kJ/mol (1.4%) on average, and by at most 4. The forces leave out the grid's response. Adding it, on a finer grid, moved 34 structures' free energies by 0.3 kJ/mol on average (0.4% of a typical barrier), and by at most 3.", "separate_reactants": {"about": "The zero of every level is the cluster alone at 1 mol/L, and the etchant together with its waters at 1 mol/L, each in the continuum. Its metal has taken up no more water there, so the other levels include any that it then binds. The etchant's waters are arranged as in a further search, for forms with fewer hydrogen bonds, whose softer vibrations lower the free energy. ", "cluster": {"centre": "Ga2", "centre's_charge": 1.08, "centre's_neighbours": [{"atoms": "Ga2–As5", "group": "AsH₂, which leaves", "length_ang": 2.428, "bond_order": 0.95, "charge": -0.14}, {"atoms": "Ga2–O1", "group": "OH", "length_ang": 1.856, "bond_order": 0.68, "charge": -0.94, "hydrogen_bonds_accepted": 0, "angle_from_the_leaving_atom": 122}, {"atoms": "Ga2–O3", "group": "OH₂", "length_ang": 2.097, "bond_order": 0.33, "charge": -0.68, "hydrogen_bonds_accepted": 0, "angle_from_the_leaving_atom": 106}, {"atoms": "Ga2–O4", "group": "OH", "length_ang": 1.854, "bond_order": 0.68, "charge": -0.94, "hydrogen_bonds_accepted": 0, "angle_from_the_leaving_atom": 123}], "highest_filled_eV": -8.891, "lowest_empty_eV": 0.555}, "etchant_with_its_waters": {"molecules": "OH⁻ + 4 H₂O", "highest_filled_eV": -9.997}}, "mechanism": "hydrolysis, in which the metal's uptake of water isn't counted as a step of its own", "lowest_path_found": [{"point": "the reactants' complex", "molecules": "AsGaH₅O₃⁻ + 5 H₂O", "free_energy_at_25_C_kJ_per_mol": {"ωB97M-V": -44.1, "PBE0-D3(BJ)": -49.7, "r²SCAN-D4": -51.9, "LC-ωPBE-D3(BJ)": -40.4, "ωB97M-V in C-PCM": -68.9}, "energy_without_thermal_terms_by_ωB97M-V_kJ_per_mol": -132.9, "centre": "Ga2", "centre's_charge": 1.06, "centre's_neighbours": [{"atoms": "Ga2–As5", "group": "AsH₂, which leaves", "length_ang": 2.448, "bond_order": 0.92, "charge": -0.18}, {"atoms": "Ga2–O1", "group": "OH", "length_ang": 1.889, "bond_order": 0.61, "charge": -0.9, "hydrogen_bonds_accepted": 1, "angle_from_the_leaving_atom": 115}, {"atoms": "Ga2–O3", "group": "OH", "length_ang": 1.89, "bond_order": 0.61, "charge": -0.9, "hydrogen_bonds_accepted": 1, "angle_from_the_leaving_atom": 115}, {"atoms": "Ga2–O9", "group": "OH", "length_ang": 1.906, "bond_order": 0.56, "charge": -0.86, "hydrogen_bonds_accepted": 2, "angle_from_the_leaving_atom": 116}]}, {"point": "held point 1", "what": "No lower saddle was found for this part, in which Ga2–O4 forms and Ga2–As5 breaks. In its place this is the structure relaxed with Ga2–As5 held apart, from which DFT falls to the bonded side when it's let go.", "force_left_on_that_bond_eV_per_ang": 0.05, "free_energy_at_25_C_kJ_per_mol": {"ωB97M-V": 38.4, "PBE0-D3(BJ)": 33.4, "r²SCAN-D4": 29.6, "LC-ωPBE-D3(BJ)": 40.4, "ωB97M-V in C-PCM": 13.2}, "energy_without_thermal_terms_by_ωB97M-V_kJ_per_mol": -35.1, "centre": "Ga2", "centre's_charge": 1.33, "centre's_neighbours": [{"atoms": "Ga2–As5", "group": "AsH₂, which leaves", "length_ang": 4.008, "bond_order": 0.06, "charge": -0.71}, {"atoms": "Ga2–O1", "group": "OH", "length_ang": 1.845, "bond_order": 0.69, "charge": -0.94, "hydrogen_bonds_accepted": 0, "angle_from_the_leaving_atom": 92}, {"atoms": "Ga2–O3", "group": "OH", "length_ang": 1.845, "bond_order": 0.69, "charge": -0.94, "hydrogen_bonds_accepted": 0, "angle_from_the_leaving_atom": 82}, {"atoms": "Ga2–O4", "group": "OH₂", "length_ang": 1.94, "bond_order": 0.47, "charge": -0.72, "hydrogen_bonds_accepted": 0, "angle_from_the_leaving_atom": 162}, {"atoms": "Ga2–O9", "group": "OH", "length_ang": 1.866, "bond_order": 0.59, "charge": -0.87, "hydrogen_bonds_accepted": 2, "angle_from_the_leaving_atom": 57}], "other_imaginary_modes_counted_as_real_per_cm": ["8i"]}, {"point": "intermediate 1", "what": "an intermediate with the bond broken, and no new group other than water on the metal", "molecules": "GaH₅O₄ + AsH₂⁻ + 4 H₂O", "free_energy_at_25_C_kJ_per_mol": {"ωB97M-V": 27.3, "PBE0-D3(BJ)": 20.2, "r²SCAN-D4": 16.4, "LC-ωPBE-D3(BJ)": 30.8, "ωB97M-V in C-PCM": 3.4}, "energy_without_thermal_terms_by_ωB97M-V_kJ_per_mol": -53.7, "centre": "Ga2", "centre's_charge": 1.37, "centre's_neighbours": [{"atoms": "Ga2–As5", "group": "AsH₂, which leaves", "length_ang": 4.134, "bond_order": 0.03, "charge": -0.64}, {"atoms": "Ga2–O1", "group": "OH", "length_ang": 1.852, "bond_order": 0.64, "charge": -0.9, "hydrogen_bonds_accepted": 1, "angle_from_the_leaving_atom": 67}, {"atoms": "Ga2–O3", "group": "OH", "length_ang": 1.847, "bond_order": 0.66, "charge": -0.88, "hydrogen_bonds_accepted": 1, "angle_from_the_leaving_atom": 150}, {"atoms": "Ga2–O4", "group": "OH₂", "length_ang": 1.954, "bond_order": 0.43, "charge": -0.73, "hydrogen_bonds_accepted": 0, "angle_from_the_leaving_atom": 50}, {"atoms": "Ga2–O9", "group": "OH", "length_ang": 1.841, "bond_order": 0.7, "charge": -0.94, "hydrogen_bonds_accepted": 0, "angle_from_the_leaving_atom": 96}]}, {"point": "saddle 1", "what": "Between the two ends of its descents, H13 moves from O4 to As5.", "unstable_mode_per_cm": "1168i", "that_mode_mostly_changes": ["O4–H13", "As5–H13"], "free_energy_at_25_C_kJ_per_mol": {"ωB97M-V": 31.8, "PBE0-D3(BJ)": 22.3, "r²SCAN-D4": 14.0, "LC-ωPBE-D3(BJ)": 32.5, "ωB97M-V in C-PCM": 6.7}, "energy_without_thermal_terms_by_ωB97M-V_kJ_per_mol": -38.3, "centre": "Ga2", "centre's_charge": 1.36, "centre's_neighbours": [{"atoms": "Ga2–As5", "group": "AsH₂, which leaves", "length_ang": 4.052, "bond_order": 0, "charge": -0.45}, {"atoms": "Ga2–O1", "group": "OH", "length_ang": 1.849, "bond_order": 0.69, "charge": -0.94, "hydrogen_bonds_accepted": 0, "angle_from_the_leaving_atom": 102}, {"atoms": "Ga2–O3", "group": "OH", "length_ang": 1.857, "bond_order": 0.65, "charge": -0.89, "hydrogen_bonds_accepted": 1, "angle_from_the_leaving_atom": 146}, {"atoms": "Ga2–O4", "group": "OH₂", "length_ang": 1.913, "bond_order": 0.5, "charge": -0.8, "hydrogen_bonds_accepted": 0, "angle_from_the_leaving_atom": 47}, {"atoms": "Ga2–O9", "group": "OH", "length_ang": 1.862, "bond_order": 0.62, "charge": -0.9, "hydrogen_bonds_accepted": 1, "angle_from_the_leaving_atom": 69}], "other_changing_bonds": [{"atoms": "O4–H13", "length_ang": 1.215, "bond_order": 0.42}, {"atoms": "As5–H13", "length_ang": 1.857, "bond_order": 0.49}]}, {"point": "the products' complex", "molecules": "GaH₄O₄⁻ + AsH₃ + 4 H₂O", "free_energy_at_25_C_kJ_per_mol": {"ωB97M-V": -41.0, "PBE0-D3(BJ)": -34.4, "r²SCAN-D4": -42.2, "LC-ωPBE-D3(BJ)": -38.2, "ωB97M-V in C-PCM": -54.2}, "energy_without_thermal_terms_by_ωB97M-V_kJ_per_mol": -111.1, "centre": "Ga2", "centre's_charge": 1.32, "centre's_neighbours": [{"atoms": "Ga2–As5", "group": "AsH₃, which leaves", "length_ang": 3.859, "bond_order": 0.03, "charge": 0.12}, {"atoms": "Ga2–O1", "group": "OH", "length_ang": 1.868, "bond_order": 0.62, "charge": -0.9, "hydrogen_bonds_accepted": 1}, {"atoms": "Ga2–O3", "group": "OH", "length_ang": 1.871, "bond_order": 0.61, "charge": -0.9, "hydrogen_bonds_accepted": 1}, {"atoms": "Ga2–O4", "group": "OH", "length_ang": 1.871, "bond_order": 0.61, "charge": -0.91, "hydrogen_bonds_accepted": 1}, {"atoms": "Ga2–O9", "group": "OH", "length_ang": 1.86, "bond_order": 0.67, "charge": -0.95, "hydrogen_bonds_accepted": 0}]}], "barrier": {"at_25_C_kJ_per_mol": {"ωB97M-V": 82.5, "PBE0-D3(BJ)": 83.1, "r²SCAN-D4": 81.5, "LC-ωPBE-D3(BJ)": 80.8, "ωB97M-V in C-PCM": 82.2}, "range_over_the_methods_kJ_per_mol": 2.3, "that_range_as_percent_of_ωB97M-V's_barrier": 3, "by_ωB97M-V_it_runs": "from the reactants' complex to held point 1", "its_parts_by_ωB97M-V_kJ_per_mol": {"energy_in_a_vacuum": 133.4, "the_continuum": -35.6, "zero_point_energy": -9.8, "thermal_enthalpy": 1.9, "minus_T_times_entropy": -7.5}, "the_same_rise_by_the_structures'_B3LYP-D4_kJ_per_mol": 95.1}, "rates": [{"celsius": 25, "barrier_by_ωB97M-V_kJ_per_mol": 82.5, "log10_of_the_rate_per_second_with_1_mol_per_L_of_etchant": {"ωB97M-V": -1.7, "PBE0-D3(BJ)": -1.8, "r²SCAN-D4": -1.5, "LC-ωPBE-D3(BJ)": -1.4, "ωB97M-V in C-PCM": -1.6}}, {"celsius": 80, "barrier_by_ωB97M-V_kJ_per_mol": 81.5, "log10_of_the_rate_per_second_with_1_mol_per_L_of_etchant": {"ωB97M-V": 0.8, "PBE0-D3(BJ)": 0.7, "r²SCAN-D4": 1.0, "LC-ωPBE-D3(BJ)": 1.1, "ωB97M-V in C-PCM": 0.9}}], "net_reaction": {"about": "That bond's reaction with the neutral reagent, between separate molecules in the continuum with no explicit water, each at 1 mol/L but for water, which is pure. Against eight measured equilibria, ωB97M-V's net reactions are 28 kJ/mol (109%) too favourable for the four in which HF replaces a borate's OH, and 6 (47%) off on average for the rest.", "smiles": "O + [OH][Ga]([OH])(<-[OH2])[AsH2] >> [AsH3] + [OH][Ga]([OH])([OH])<-[OH2]", "free_energy_at_25_C_kJ_per_mol": {"ωB97M-V": -3.9, "PBE0-D3(BJ)": 5.7, "r²SCAN-D4": -3.4, "LC-ωPBE-D3(BJ)": -3.9, "CCSD(T)": -2.5, "ωB97M-V in C-PCM": -4.3}, "energy_without_thermal_terms_by_ωB97M-V_kJ_per_mol": 14.1}, "other_saddles_or_held_points": {"about": "These are the structures' own B3LYP-D4 energies, with no thermal terms, above the reactants' complex. None is on the paths above.", "list": [{"between": ["the products' complex", "an intermediate with the bond whole, and no new group other than water on the metal"], "is_a_saddle": true, "energy_kJ_per_mol": 117.0, "changing_bonds_ang": ["Ga–As 2.54", "Ga–O 2.38", "O–H 1.47", "O–H 1.05"]}, {"between": ["the reactants' complex", "an intermediate with the bond whole, and no new group other than water on the metal"], "is_a_saddle": true, "energy_kJ_per_mol": 118.0, "changing_bonds_ang": ["As–H 1.57", "O–H 1.67"]}]}, "starts_in_the_search": 9532, "doubts": ["Some of these results are doubtful; see the notes after them."], "series": ["Ga(OH)₂(H₂O) bound to an element of group V, in which what changes is the group that leaves", "M(OH)₂(H₂O)–AsH₂, in which what changes is the element M", "Ga(OH)₂(H₂O)–AsH₂ with each etchant"], "structures_ang": {"the separate cluster": ["O 1.204 1.830 0.206", "Ga 0.105 0.478 -0.433", "O -0.895 -0.061 1.330", "O -1.271 1.436 -1.225", "As 0.986 -1.588 -1.354", "H 2.050 1.479 0.519", "H -0.441 -0.756 1.840", "H -1.039 0.674 1.952", "H -1.886 0.853 -1.692", "H 1.527 -2.030 0.004", "H -0.340 -2.316 -1.146"], "the reactants' complex": ["O 0.598 1.964 -1.446", "Ga 1.507 0.461 -0.749", "O 0.577 -0.998 -1.511", "O -1.564 1.418 1.496", "As 3.924 0.440 -1.134", "O 0.301 -2.039 1.864", "O -2.102 -1.118 -1.261", "O -2.371 -1.256 1.554", "O 0.953 0.449 1.074", "O -2.081 1.690 -1.254", "H 0.923 2.191 -2.329", "H 1.026 -1.837 -1.332", "H -0.622 1.125 1.386", "H -1.845 1.618 0.573", "H 4.130 -0.805 -0.272", "H 4.205 1.383 0.034", "H 0.557 -2.628 1.139", "H -2.265 -1.239 -0.298", "H -1.110 -1.123 -1.344", "H -2.194 -0.287 1.614", "H -1.482 -1.650 1.709", "H 1.634 0.837 1.644", "H 0.599 -1.133 1.572", "H -1.105 1.824 -1.394", "H -2.194 0.715 -1.334"], "held point 1": ["O 1.897 1.509 1.311", "Ga 0.686 1.058 -0.005", "O 0.623 2.129 -1.506", "O -0.990 1.473 0.878", "As 3.484 -0.834 -2.164", "O 0.118 -2.119 1.870", "O -1.650 -1.245 -1.761", "O -1.245 -0.059 2.978", "O 0.597 -0.767 -0.383", "O -2.950 0.897 -0.748", "H 2.785 1.204 1.072", "H 1.236 1.782 -2.173", "H -1.794 1.287 0.290", "H -1.114 0.930 1.725", "H 4.106 0.083 -1.100", "H 2.936 0.373 -2.942", "H -0.447 -2.873 1.645", "H -0.777 -1.101 -1.296", "H -1.453 -1.146 -2.704", "H -0.752 -0.861 2.652", "H -0.734 0.266 3.734", "H 1.420 -0.982 -0.905", "H 0.329 -1.679 0.998", "H -2.557 0.085 -1.171", "H -3.752 0.591 -0.296"], "intermediate 1": ["O -1.975 -0.164 -0.196", "Ga -1.109 -0.894 1.269", "O -0.855 0.448 2.512", "O 0.641 -1.467 0.615", "As -0.072 -2.737 -2.283", "O -0.734 2.154 -0.913", "O 1.250 0.757 -2.234", "O 0.704 2.354 1.507", "O -1.878 -2.378 2.041", "O 2.341 0.501 0.291", "H -1.774 -0.709 -0.978", "H -0.601 0.102 3.381", "H 0.516 -1.845 -0.337", "H 1.321 -0.716 0.533", "H 0.735 -1.959 -3.330", "H -1.338 -1.920 -2.579", "H -0.235 2.389 -0.102", "H 0.505 1.280 -1.844", "H 0.901 -0.154 -2.306", "H 0.872 3.084 2.121", "H 0.126 1.698 1.990", "H -2.087 -3.052 1.377", "H -1.244 1.344 -0.646", "H 2.097 0.644 -0.656", "H 1.894 1.241 0.766"], "saddle 1": ["O -1.778 -3.030 0.773", "Ga -0.981 -1.362 0.762", "O -0.585 -0.816 2.491", "O 0.602 -1.504 -0.304", "As -0.219 -0.809 -3.179", "O -0.716 2.369 0.334", "O 1.154 2.119 -1.655", "O 0.930 1.367 2.388", "O -2.033 0.007 0.065", "O 2.407 0.466 0.225", "H -1.803 -3.410 -0.118", "H -0.208 -1.533 3.023", "H 0.311 -1.279 -1.462", "H 1.287 -0.812 -0.081", "H -1.711 -1.065 -2.951", "H -0.009 -2.163 -3.859", "H -0.139 2.177 1.104", "H 0.429 2.252 -0.990", "H 0.800 1.456 -2.275", "H 1.163 1.708 3.264", "H 0.381 0.544 2.536", "H -2.153 -0.124 -0.889", "H -1.238 1.529 0.224", "H 2.088 1.078 -0.479", "H 2.021 0.836 1.051"], "the products' complex": ["O 1.383 1.271 -1.510", "Ga -0.042 0.062 -1.488", "O -1.298 0.662 -0.239", "O 0.592 -1.580 -0.854", "As -2.781 -2.649 -1.288", "O 1.420 -1.196 1.700", "O 1.438 2.759 2.302", "O -0.523 0.728 2.349", "O -0.732 -0.034 -3.212", "O 2.854 1.025 0.750", "H 1.922 1.173 -2.309", "H -1.752 1.464 -0.538", "H -0.126 -2.233 -0.897", "H 1.109 -1.410 0.780", "H -3.840 -3.709 -1.573", "H -3.329 -1.693 -2.341", "H 0.721 -0.591 2.042", "H 1.908 2.889 3.139", "H 2.034 2.178 1.758", "H 0.100 1.485 2.412", "H -0.838 0.745 1.405", "H -3.589 -2.012 -0.164", "H -1.472 -0.659 -3.242", "H 2.363 1.128 -0.109", "H 2.477 0.196 1.128"]}, "notes_on_the_results": {"doubts": ["The highest point of the climb is held point 1, and no saddle, so the barrier is only a rough one."]}, "run_times": ["search by a learned potential (OrbMol-v2) plus a model of solvation (25 atoms): 814 s on 32 vCPUs (Intel Xeon).", "convergence of saddles, with the descents to their ends, by B3LYP-D4 in C-PCM water, in PySCF, 5 runs (25 atoms): 683 to 1,730 s each on 8 vCPUs (AMD EPYC, Intel Xeon).", "relaxation of the lowest candidates by B3LYP-D4 in C-PCM water, in PySCF, 3 runs (25 atoms): 364 to 562 s each on 8 vCPUs (AMD EPYC, Intel Xeon).", "search by a learned potential (OrbMol-v2) plus a model of solvation, 6 runs (11 to 25 atoms): 94 to 951 s each on 16 vCPUs (AMD EPYC, Intel Xeon).", "vibrations by B3LYP-D4 in C-PCM water, in PySCF, 5 runs (25 atoms): 751 to 1,269 s each on 16 vCPUs (AMD EPYC).", "def2-TZVPD single points in PySCF, in four functionals in SMD water, and in ωB97M-V also in C-PCM and a vacuum, 12 runs (3 to 25 atoms): 18 to 1,347 s each on 4 vCPUs (AMD EPYC, Intel Xeon).", "relaxed scan of a bond by B3LYP-D4 in C-PCM water, in PySCF (25 atoms): 616 s on 8 vCPUs (Intel Xeon).", "relaxation of the lowest candidates by B3LYP-D4 in C-PCM water, in PySCF, 5 runs (3 to 14 atoms): 17 to 180 s each on 4 vCPUs (AMD EPYC).", "vibrations by B3LYP-D4 in C-PCM water, in PySCF, 5 runs (3 to 14 atoms): 7 to 272 s each on 4 vCPUs (AMD EPYC, Intel Xeon).", "search by a learned potential (OrbMol-v2) plus a model of solvation, with no result as it stopped with an error: 64 s on 16 vCPUs (AMD EPYC).", "search by a learned potential (OrbMol-v2) plus a model of solvation, 3 runs (3 to 10 atoms): 10 to 220 s each on 4 vCPUs (AMD EPYC)."]}